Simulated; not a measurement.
{"formula": "ZrSn2F8", "space_group": "C2/m", "property": "orbital make-up of the electronic states", "method": {"name": "r²SCAN+rVV10, with Löwdin's projections of the states", "program": "our DFT code", "known_error": "In our tests on 61 crystals, our DFT code and VASP agreed within 0.05 eV on a centre and 1 point on a share nine times in ten, but another choice of orbitals often changes a share by 10 to 60% of itself, and typically moves a centre by 0.1 eV, or by 0.3 for an early metal's d and 0.7 for a metal's p."}, "notes": ["Our DFT code projects the states on free atoms' orbitals, made orthogonal by Löwdin's method, and our own script averages over energy, so counts and shares are approximate.", "A shell's centre is the mean energy of the middle 80% of its filled states, over all its element's atoms, and its marks are the means around their 10% and 90% points. Its count includes its share of the bonds, so a formally empty shell has one too.", "What a shell has below the lowest energy that is counted, as in the 2s bands of N, O and F, is left out, so its count can be short.", "Energies are from the valence-band top, and states are counted down to −12 eV, or −17 for Sn 5s. A shell may have gaps between its marks, so its centre is a mean and needn't be a level. Weight in a distant band can pull a mark far out, and the centre too.", "The shares of the highest filled and the lowest empty state are means over any states that are degenerate with them. Those within 0.3 eV can differ, since a flatter band nearby can outweigh that state.", "The rest of the states lies in shells that aren't named, such as most elements' outer s, or in no orbital, as between the atoms. Most metals' empty p shells aren't projected on, so their neighbours' counts and shares take in part of that weight.", "These states are calculated without spin–orbit coupling, which would split Sn 5p.", "The remaining notes are on the crystal's structure and ground state.", "The gap of a halide in r²SCAN+rVV10 is typically 25 to 35% too narrow, by our tests."], "structure": {"cell": {"a": 14.858, "b": 3.859, "c": 5.583, "beta": 112}, "sites": [["Zr", "2a", 0, 0, 0], ["Sn", "4i", 0.3248, 0, 0.3523], ["F", "4i", 0.0959, 0, 0.3922], ["F", "4i", 0.1278, 0, 0.9545], ["F", "4i", 0.2803, 0, 0.6779], ["F", "4i", 0.5013, 0, 0.7978]], "relaxed_in": "r²SCAN+rVV10", "starting_structure": "a calculated one from the Alexandria database"}, "values": {"filled_shells": {"Zr 4d": {"electrons_per_atom": 1.4, "centre_eV": -5.04, "lower_mark_eV": -6.0, "upper_mark_eV": -3.1}, "Sn 5s": {"electrons_per_atom": 1.8, "centre_eV": -2.83, "lower_mark_eV": -7.0, "upper_mark_eV": -0.1}, "Sn 5p": {"electrons_per_atom": 0.7, "centre_eV": -4.09, "lower_mark_eV": -5.7, "upper_mark_eV": -0.3}, "F 2p": {"electrons_per_atom": 5.6, "centre_eV": -3.89, "lower_mark_eV": -5.7, "upper_mark_eV": -2.5}}, "shares_within_0.3_eV_of_the_valence_band_top_percent": {"Sn 5s": 52, "F 2p": 37, "Sn 5p": 9, "Zr 4d": 1, "the rest": 2}, "shares_within_0.3_eV_of_the_conduction_band_bottom_percent": {"Zr 4d": 78, "Sn 5p": 10, "F 2p": 10, "the rest": 2}, "shares_of_the_highest_filled_state_percent": {"Sn 5s": 51, "F 2p": 39, "Sn 5p": 9, "the rest": 1}, "shares_of_the_lowest_empty_state_percent": {"Zr 4d": 49, "Sn 5p": 42, "F 2p": 5, "the rest": 5}}, "ground_state": {"method": "r²SCAN+rVV10", "program": "our DFT code", "energy_above_hull_meV_per_atom": 75, "magnetic_order": "none"}, "notes_on_the_results": {"notes": ["The remaining notes are on the crystal's structure and ground state.", "Another structure of this formula, one from Alexandria in space group C2/m too but with its atoms arranged differently, lies 26 meV per atom below the crystal."]}, "run_times": {"this_property": ["Our DFT code, r²SCAN+rVV10 single point with density of states (11 atoms, 245 k-points, 2,475-point k-mesh for the density of states): 27 s on 16 vCPUs (AMD EPYC)."]}}